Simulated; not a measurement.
{"formula": "Sr2TiO4", "space_group": "I4/mmm", "property": "relaxed structure and ground state", "method": {"name": "vdW-DF-cx", "program": "VASP 6.6.1", "in_general": "The crystal is relaxed with density functional theory in VASP, a plane-wave PAW code, using vdW-DF-cx, a nonlocal van der Waals functional, with spin. DFT starts from a learned potential's guess (PET-MAD or PET-OMat) where that lies near the starting structure, and from the starting structure too where the guess goes far. A few collinear magnetic orders are tried wherever a moment survives, and the relaxation keeps the starting symmetry unless such an order lowers it. All this is at 0 K, for perfectly ordered crystals, without zero-point energy, spin–orbit coupling or a Hubbard U. VASP gives the energies, forces and stresses, and our own optimiser moves the atoms and the cell, with the stress corrected for the finite cutoff."}, "values": {"volume_Å3_per_atom": 13.47, "density_g_per_cm3": 5.06, "formation_energy_eV_per_atom": -3.242, "band_gap_eV": 2.02, "least_direct_gap_eV": 2.16, "magnetic_order": "none"}, "structure": {"cell": {"a": 3.877, "c": 12.544}, "sites": [["Sr", "4e", 0, 0, 0.3548], ["Ti", "2a", 0, 0, 0], ["O", "4c", 0, 0.5, 0], ["O", "4e", 0, 0, 0.1585]], "relaxed_in": "vdW-DF-cx", "starting_structure": "a measured one from the Crystallography Open Database", "before_relaxation": {"space_group": "I4/mmm", "cell": {"a": 3.884, "c": 12.6}, "sites": [["Sr", "4e", 0, 0, 0.355], ["Ti", "2a", 0, 0, 0], ["O", "4c", 0, 0.5, 0], ["O", "4e", 0, 0, 0.152]]}}, "measured": ["Measured at an unlisted temperature: a = 3.884 Å and c = 12.600 Å (Miwa et al., Journal of the European Ceramic Society, 2007; COD 1517788). The relaxed volume is 0.8% smaller. In the measured cell, the relaxed fractional coordinates put every atom within 0.09 Å of its measured place."], "notes_on_the_results": {"notes": ["Relaxed Sr₂TiO₄: space group I4/mmm, 7 atoms in the primitive cell, 13.47 Å³ per atom, 5.06 g/cm³", "Neighbours: Sr has 9 O (1 at 2.46, 4 at 2.66 and 4 at 2.75 Å). Ti has 6 O (4 at 1.94 and 2 at 1.99 Å) [TiO₆ octahedron]. O1 has 2 Ti at 1.94 Å (180° apart) and 4 Sr at 2.66 Å. O2 has 1 Ti at 1.99 Å and 5 Sr (1 at 2.46 and 4 at 2.75 Å). The shortest Sr–Ti distance is 3.29 Å, Sr–Sr 3.64 Å and Ti–Ti 3.88 Å.", "Formation energy: −3.242 eV per atom, from fcc Sr (space group Fm-3m), ω-Ti (space group P6/mmm; vdW-DF-cx puts this form 14 meV per atom lower than hcp Ti) and O₂ molecules.", "Magnetism: no moments survive from a start with parallel spins.", "Band gap (vdW-DF-cx): 2.02 eV, indirect, from the zone-boundary point k = (0.5, 0.5, 0) to Γ. The least direct gap is 2.16 eV, at Γ. Here k is in the reciprocal axes of the conventional cell."]}, "run_times": {"this_calculation": ["VASP, vdW-DF-cx single point, 2 runs (7 atoms): 39 s (243 k-points) and 43 s (75 k-points, spin-polarised, light settings) on 16 vCPUs.", "The learned potential PET-OMat, finite-difference Hessian to precondition DFT's relaxation (7 atoms): 9 s on 4 vCPUs (AMD EPYC).", "VASP, vdW-DF-cx relaxation (7 atoms, 75 k-points, 3 steps): 58 s on 16 vCPUs (AMD EPYC).", "VASP, vdW-DF-cx single point with band energies (7 atoms, 100 k-points, bands at 73 k-points): 43 s on 16 vCPUs (AMD EPYC).", "Together these used 49 vCPU-minutes."]}}